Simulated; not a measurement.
{"formula": "CaAu6Zn6", "space_group": "P6/mmm", "property": "Mössbauer parameters", "of": {"nucleus": "197Au"}, "method": {"name": "r²SCAN", "program": "dft", "known_error": "Those of linear gold(I) were 11 to 38% too small, and those of square-planar gold(III) up to 1.9 mm/s off, most of all where the measured one is near zero."}, "notes": ["Spin–orbit coupling is left out, which can move the gradients at and beside Au. In our tests it moved some heavy elements' by next to nothing, and Bi's in Bi₂Se₃ by over half.", "The line was fitted to shifts from −1.47 to +2.45 mm/s, so one outside that range may be further off."], "caution": "Some of these results are doubtful; see the notes after them.", "values": {"sites": {"Au1": {"isomer_shift_mm_per_s": null, "quadrupole_splitting_mm_per_s": -0.61, "Vzz_1e21_V_per_m2": -5.78, "asymmetry": 0, "Vzz_axis": "along c"}, "Au2": {"isomer_shift_mm_per_s": null, "quadrupole_splitting_mm_per_s": -0.91, "Vzz_1e21_V_per_m2": -8.61, "asymmetry": 0, "Vzz_axis": "along c"}, "Au3": {"isomer_shift_mm_per_s": null, "quadrupole_splitting_mm_per_s": 0.77, "Vzz_1e21_V_per_m2": 7.28, "asymmetry": 0, "Vzz_axis": "along c (along its bonds to Au and Ca)"}}}, "structure": {"cell": {"a": 5.319, "c": 8.885}, "sites": [["Ca", "1a", 0, 0, 0], ["Au", "2c", "1/3", "2/3", 0], ["Au", "2d", "1/3", "2/3", 0.5], ["Au", "2e", 0, 0, 0.3383], ["Zn", "6i", 0.5, 0, 0.2488]], "relaxed_in": "r²SCAN", "starting_structure": "a calculated one from the Alexandria database"}, "ground_state": {"method": "r²SCAN", "program": "dft", "energy_above_hull_meV_per_atom": 0, "magnetic_order": "none"}, "notes_on_the_results": {"notes": ["The parameters are for atoms at rest. Velocities are for the γ ray of 77.3 keV. The splitting has the sign of eQVzz, for the ground level's tabulated quadrupole moment Q of +547 mb (Stone, IAEA, INDC(NDS)-0833, 2021). A site's number counts its element's sites in the structure's order.", "At Au1 the isomer shift comes out as +3.30 mm/s.", "At Au1, a coarser mesh of k-points changes the quadrupole splitting by 0.06 mm/s.", "At Au2 the isomer shift comes out as +1.65 mm/s.", "At Au2, a coarser mesh of k-points changes the quadrupole splitting by 0.10 mm/s.", "At Au3 the isomer shift comes out as +3.38 mm/s.", "At Au3, a coarser mesh of k-points changes the quadrupole splitting by 0.05 mm/s.", "By Löwdin's projections in the DFT code, Au1's d orbitals hold 9.74 electrons, and dxy + dx²−y² − (dxz + dyz)/2 − dz² is +0.03, with z along the axis of Vzz; Au2's d orbitals hold 9.80 electrons, and dxy + dx²−y² − (dxz + dyz)/2 − dz² is +0.04, with z along the axis of Vzz; Au3's d orbitals hold 9.79 electrons, and dxy + dx²−y² − (dxz + dyz)/2 − dz² is 0.00, with z along the axis of Vzz. These counts move charge from anions to cations, so they compare only between sites with like neighbours, and to about 0.03 electron. A positive imbalance makes Vzz more positive, but uneven p orbitals, which aren't counted, often outweigh it.", "The isomer shift is against a source in Pt, from the density at the nucleus by a straight line that is fitted to the measured shifts of 12 sites. It misses those by nearly a fifth of their range, so the shift isn't given as a value."]}, "run_times": {"this_property": ["r²SCAN single point with electric field gradients (13 atoms, 1,008 k-points): 1.7 min on 4 vCPUs (Intel Xeon).", "r²SCAN single point with electric field gradients on a coarser k-mesh as a check (13 atoms, 600 k-points): 81 s on 4 vCPUs (Intel Xeon).", "r²SCAN single point (13 atoms, 600 k-points): 76 s on 4 vCPUs (Intel Xeon).", "Together these used 17 vCPU-minutes."]}}